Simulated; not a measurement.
{"formula": "FrSc5S8", "space_group": "C2/m", "property": "refractive index and optical absorption", "method": {"name": "r²SCAN by independent particles, moved to HSE06's gap, without excitons, local fields, phonons or spin–orbit coupling", "program": "dft", "known_error": "In our tests on 54 crystals with direct gaps over 1.2 eV, it missed the refractive index measured below the gap by 3% on average, while Abbe numbers were about a quarter too high, and absorption near the edge was often only half the measured."}, "notes": ["The onsets share the error of HSE06's gap. In our tests on 150 semiconductors to which it gave 1 to 4 eV, HSE06 missed the measured gap by 0.3 eV on average, and was up to about 1 eV too narrow in ionic ones.", "Coordinates of k are in the reciprocal axes of the conventional cell.", "The remaining notes are on the crystal's structure and ground state.", "Nearly all the compounds of Fr from which the hull is built are copies of like elements' compounds, so a missing competing phase is likelier than usual.", "The gap in r²SCAN is typically 20 to 30% too narrow, by our tests."], "structure": {"cell": {"a": 19.185, "b": 3.752, "c": 9.375, "beta": 104.47}, "sites": [["Fr", "2a", 0, 0, 0], ["Sc", "2d", 0, 0.5, 0.5], ["Sc", "4i", 0.1577, 0, 0.4672], ["Sc", "4i", 0.2051, 0, 0.8414], ["S", "4i", 0.0779, 0, 0.6502], ["S", "4i", 0.2653, 0, 0.3462], ["S", "4i", 0.3297, 0, 0.0123], ["S", "4i", 0.4139, 0, 0.6723]], "relaxed_in": "r²SCAN", "starting_structure": "a guess, made by putting other elements into another crystal's structure, with its cell estimated from like compounds, by learned potentials and a fit to DFT's volumes"}, "values": {"refractive_index_at_long_wavelengths": 2.45, "electronic_permittivity": 6.01, "refractive_index_at_589_nm": 2.64, "refractive_index_at_589_nm_by_polarisation": {"at 21° from c": 2.55, "at 36° from a": 2.64, "along b": 2.71}, "birefringence_at_long_wavelengths": 0.118, "birefringence_at_589_nm": 0.159, "abbe_number": null, "onset_of_direct_absorption_at_1_per_μm_eV": 2.97, "onset_above_band_gap_eV": 0.43, "onset_of_direct_absorption_at_10_per_μm_eV": 3.36, "direct_absorption_at_589_nm_per_μm": 0, "efficiency_of_an_ideal_solar_cell_0.5_μm_thick_by_direct_absorption_percent": 4.4}, "ground_state": {"method": "r²SCAN", "program": "dft", "energy_above_hull_meV_per_atom": 0, "magnetic_order": "none"}, "notes_on_the_results": {"notes": ["Every transition is moved up by 0.66 eV, which makes the least direct gap 2.71 eV, as in HSE06. The band gap in HSE06 is 2.54 eV, and without phonons nothing is absorbed between the two.", "The transition across r²SCAN's least direct gap, at a point near k = (0.08, 0, 0.31), is forbidden or nearly so: its Kane energy 2|p|²/m is under 0.01 eV. The first transition at that point whose mean Kane energy is 1 eV or more lies 0.75 eV higher.", "Some polarisation reaches 1 per μm at 2.92 eV, and at 3.17 eV all of them do, a spread of 0.24 eV. The first polarisation lies along b and the last along a, 90° apart. In between, the strongest absorption falls back to 1.3 per μm, at 3.07 eV.", "Up to 10 eV, the mean ε₂, smoothed by 0.1 eV, has peaks of 7.8 at 3.9 eV and 7.6 at 5.9 eV.", "The mean index rises by 0.1764 from 656 to 486 nm, for an Abbe number of 9.3, which doesn't count, since the crystal absorbs at or near those wavelengths.", "Sunlight (AM1.5G) offers 5.8 mA/cm² above the band gap of 2.54 eV, of which a film 500 nm thick on a mirror, with no reflection at its front, absorbs 2.1 by direct transitions. With only the radiative loss of a perfect absorber with that gap, a film's efficiency would be 4.4%."]}, "run_times": {"this_property": ["HSE06 single point with band energies (14 atoms, 36 k-points, bands at 4 k-points): 17 s on 32 vCPUs (Intel Xeon).", "r²SCAN single point with independent-particle optics, 2 runs (14 atoms, 60 k-points): 22 s (1 k-point for the optics, 49 empty bands) and 20 min (86 empty bands, k·p interpolation between the k-points) on 4 vCPUs (Intel Xeon).", "Together these used 91 vCPU-minutes."]}}